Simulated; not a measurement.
{"formula": "YbF2", "space_group": "P4_2/mnm", "property": "magnetic ground state among collinear orders", "method": {"name": "r²SCAN", "program": "dft", "known_error": "On compounds of Ce, Yb and the actinides in our tests, it told rightly whether a magnet has a net moment or is an antiferromagnet in 29 of 41, and gave moments to 30 of 43 that have no magnetic order. Its competing phases and elements may have used any of our builds. Put on one zero, their energies agreed within 0.13 meV per atom in nine of ten, but about one magnetic run in fifty ended in another state."}, "notes": ["The moments are spins alone, and a site's is that within a sphere whose radius is about 0.4 of its atom's shortest bond.", "The values with spin–orbit coupling rest on a further run, with no atom moved and the spins started along c. All the others leave it out.", "r²SCAN binds trivalent Yb too weakly, by about 0.6 eV for each Yb atom beyond its usual error, and divalent YbCl₂ by 0.4, in our tests against measurement.", "r²SCAN can give a metal moments that are too large, or that the real one lacks, and can choose the wrong order."], "caution": "Some of these results are doubtful; see the notes after them.", "structure": {"cell": {"a": 5.262, "c": 3.657}, "sites": [["Yb", "2a", 0, 0, 0], ["F", "4f", 0.3082, 0.3082, 0]], "relaxed_in": "r²SCAN", "starting_structure": "a calculated one from the Alexandria database"}, "values": {"magnetic_order": "ferromagnetic", "kind_of_order_is_decided_in_this_method": false, "net_moment_μB_per_formula_unit": 0.07, "magnetisation_T": 0.017, "site_moments_μB": {"Yb": 0.07}, "spin_polarisation_at_fermi_level_percent": -91, "with_spin_orbit": {"net_spin_moment_μB_per_formula_unit": 0.06}, "without_it_on_the_same_k_points": {"net_spin_moment_μB_per_formula_unit": 0.08}, "list_of_orders": [{"order": "parallel spins", "energy_meV_per_magnetic_atom": 0}, {"order": "no moments", "energy_meV_per_magnetic_atom": 2.9}]}, "ground_state": {"method": "r²SCAN", "program": "dft", "energy_above_hull_meV_per_atom": 102}, "notes_on_the_results": {"notes": ["By their coarse meshes of k-points, the list's energies can be several meV off.", "The polarisation is averaged over about 0.1 eV, and is negative since it favours the minority spin.", "The crystal lies 102 meV per atom above another structure of this formula, one built by analogy with a form of CaF₂, in space group Fm-3m.", "The magnetic order is undecided, since no order with opposed spins was tried. The values are for parallel spins.", "This is the lowest state found from two collinear starts. The list's distances and energies, per Yb, are from rougher runs with fewer k-points, on the structure relaxed from parallel spins. With the full k-points, and relaxed only where that promised a gain, the best other state lies 2.4 meV per Yb higher.", "r²SCAN puts ytterbium's filled 4f states too high, which often closes a gap, and then makes its magnetic order and spin polarisation unreliable. In that functional the crystal's electrons nearly fill whole bands, so the real one may well be a semiconductor.", "Spin–orbit coupling takes the ground state's density of states at the Fermi level from 0.84 to 1.53 per eV per atom. So large a change may come from a sharp peak, and is then unreliable.", "Its moment on Yb probably comes from its 4f states lying too high, since divalent Yb has none."]}}